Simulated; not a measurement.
{"formula": "La2SiP4", "space_group": "P2_1/m", "property": "band gap", "method": {"name": "HSE06, without phonons or spin–orbit coupling", "program": "dft", "known_error": "In our tests HSE06 closed several narrow gaps, of up to 0.3 eV, and an optical one of 0.75 eV. A zero can also be false where the real crystal has a lower symmetry."}, "structure": {"cell": {"a": 7.072, "b": 5.505, "c": 8.675, "beta": 107.46}, "sites": [["La", "2e", 0.2248, 0.25, 0.4378], ["La", "2e", 0.2633, 0.25, 0.937], ["Si", "2e", 0.7623, 0.25, 0.8079], ["P", "2e", 0.9197, 0.25, 0.0705], ["P", "2e", 0.9345, 0.25, 0.6316], ["P", "4f", 0.5027, 0.5211, 0.7384]], "relaxed_in": "r²SCAN", "starting_structure": "a calculated one from the Alexandria database"}, "values": {"band_gap_eV": 0.0}, "ground_state": {"method": "r²SCAN", "program": "dft", "energy_above_hull_meV_per_atom": 96, "band_gap_eV": 0.0, "magnetic_order": "none"}, "run_times": {"this_property": ["HSE06 single point with band energies (14 atoms, 48 k-points, bands at 6 k-points): 28 s on 16 vCPUs (AMD EPYC)."]}}